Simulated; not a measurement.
{"material": "amorphous La₀.₈Al₀.₂O₁.₅ on 4H-SiC", "family": "amorphous insulators on GaN and silicon carbide", "design": {"channel": "4H-SiC", "host": "La", "guest": "Al", "share": 0.2, "nitrogen": 0}, "what": "one cell of amorphous La₀.₈Al₀.₂O₁.₅", "formula": "Al8La32O60", "method": "Quenched from the melt with the learned potential PET-MAD, which also gave the vibrations, and relaxed with its cell in r²SCAN (our DFT code). The gap with vibrations is from one snapshot, so its difference from the gap at rest is noisy. A gap is at Γ. It passes over one filled level for every 20 anions, and up to as many empty ones that are spread over fewer than ten atoms. The optical permittivity is from r²SCAN in VASP.", "check_against_measurements": {"summary": "Barriers for holes were compared with 18 photoemission values from three groups, mostly of simple oxides on GaN. A change of insulator within one group's values was 0.63 eV off, against 1.03 eV for predicting no change, but among the metal oxides alone it was hardly better than predicting no change. Barriers for electrons failed the same check (1.6 eV off, no better than no change), and oxynitrides, the interface's own dipole and the other properties are unchecked.", "properties": {"barrier for holes": {"bar": "missed, with an error in a change of 0.63 eV, where 0.5 was allowed and predicting no change gives 1.03", "least_change_taken_as_resolved": "0.65 eV"}}, "failed": {"barrier for electrons": "an error in a change of 1.63 eV, against a bar of 0.50 and 1.60 for predicting no change"}}, "known_limit": "Against 12 measured cases on GaN and SiC, ten of this method's conduction edges were within about 0.8 eV, as often high as low. MgO's was about 3 eV too low, and that of an oxide of Al and Ti 1.5 eV too high. So a change in the barrier for electrons between insulators was no better than predicting none.", "caveats": ["By our own rule, a cell is partly crystallised if its cations' strongest Bragg peak is over half a perfect crystal's. Glassy ones have 0.15 to 0.4 of it, and some lie between.", "The hybrid's gaps of these glasses can miss those of real films by about 2 eV either way. Silica's is 9.9 eV against a measured 8.9 (Afanas'ev and Stesmans, 2000), and MgO's barriers on GaN are 2.3 eV for holes and 0.1 for electrons, against a measured 1.2 and 2.8 (Supardan and colleagues, 2019)."], "quench_ps": 13.8, "partly_crystallised": false, "density_g_cm3": 5.67, "optical_permittivity_zz": 4.004, "gap_ev": {"r2scan": 4.131, "hse06": 5.152, "dielectric_dependent_pbe0": 5.888, "dielectric_dependent_pbe0_with_vibrations": 5.699}, "cations": {"Al": {"anions_around": 4.125, "median_bond_angstrom": 1.766}, "La": {"anions_around": 6.469, "median_bond_angstrom": 2.479}}, "largest_force_left_ev_angstrom": 0.052, "structure_from_learned_potential": {"lattice_angstrom": [[11.823, 0.0, 0.0], [0.0, 11.823, 0.0], [0.0, 0.0, 11.823]], "sites_fractional": [["Al", 0.1023, 0.4112, 0.7327], ["O", 0.534, 0.4974, 0.0454], ["O", 0.696, 0.6344, 0.8241], ["La", 0.6352, 0.4316, 0.8472], ["La", 0.8689, 0.8807, 0.1205], ["La", 0.6038, 0.33, 0.1376], ["La", 0.0601, 0.6299, 0.8762], ["La", 0.592, 0.6793, 0.664], ["O", 0.9334, 0.6852, 0.0349], ["O", 0.442, 0.9991, 0.4914], ["O", 0.9098, 0.8647, 0.3187], ["La", 0.7179, 0.6469, 0.0243], ["O", 0.9766, 0.465, 0.4196], ["La", 0.1258, 0.3354, 0.191], ["O", 0.3175, 0.9033, 0.9547], ["La", 0.7246, 0.0779, 0.9674], ["La", 0.3485, 0.0656, 0.0971], ["O", 0.4833, 0.1322, 0.7337], ["Al", 0.4926, 0.1508, 0.8826], ["La", 0.3694, 0.2699, 0.3511], ["O", 0.3189, 0.6742, 0.3032], ["O", 0.2366, 0.9515, 0.7096], ["La", 0.9613, 0.1034, 0.7593], ["O", 0.7333, 0.8078, 0.6062], ["La", 0.3463, 0.5142, 0.6588], ["Al", 0.0246, 0.7862, 0.363], ["O", 0.5462, 0.783, 0.3677], ["O", 0.7333, 0.3434, 0.3111], ["La", 0.746, 0.7844, 0.4093], ["Al", 0.2062, 0.9313, 0.8571], ["Al", 0.5128, 0.2587, 0.6605], ["O", 0.7212, 0.842, 0.9687], ["La", 0.0609, 0.2915, 0.4963], ["O", 0.1474, 0.8626, 0.4021], ["Al", 0.0349, 0.6184, 0.1249], ["La", 0.3537, 0.5378, 0.9777], ["O", 0.1322, 0.0572, 0.8974], ["La", 0.1184, 0.0462, 0.304], ["O", 0.5304, 0.0246, 0.9547], ["O", 0.7194, 0.9981, 0.1724], ["La", 0.2048, 0.2651, 0.9055], ["O", 0.3644, 0.9238, 0.2457], ["O", 0.9217, 0.0046, 0.955], ["O", 0.7531, 0.4544, 0.0187], ["O", 0.1536, 0.9755, 0.1125], ["La", 0.1628, 0.5744, 0.4155], ["La", 0.3572, 0.8174, 0.4371], ["O", 0.3597, 0.1748, 0.9339], ["O", 0.6969, 0.9926, 0.4275], ["O", 0.2027, 0.1499, 0.4634], ["O", 0.0592, 0.6885, 0.253], ["O", 0.6519, 0.234, 0.6139], ["La", 0.6219, 0.4158, 0.4736], ["O", 0.8046, 0.2591, 0.8216], ["O", 0.4371, 0.6139, 0.8008], ["La", 0.8264, 0.835, 0.7853], ["La", 0.4952, 0.8348, 0.9081], ["O", 0.4287, 0.274, 0.5404], ["O", 0.8998, 0.2326, 0.6036], ["O", 0.0047, 0.2171, 0.3226], ["O", 0.2135, 0.3921, 0.3642], ["O", 0.48, 0.3738, 0.7454], ["O", 0.5303, 0.8549, 0.7204], ["O", 0.9604, 0.0496, 0.1688], ["O", 0.9956, 0.7016, 0.4808], ["O", 0.7199, 0.6614, 0.2225], ["La", 0.8419, 0.5004, 0.2881], ["O", 0.2135, 0.4683, 0.8193], ["La", 0.5027, 0.6219, 0.2468], ["Al", 0.0455, 0.0599, 0.0327], ["O", 0.9595, 0.692, 0.721], ["La", 0.8224, 0.148, 0.2729], ["O", 0.1173, 0.4748, 0.601], ["La", 0.2552, 0.7923, 0.1389], ["O", 0.5893, 0.2486, 0.9386], ["O", 0.2611, 0.3807, 0.0566], ["O", 0.4997, 0.5502, 0.5436], ["La", 0.3146, 0.0919, 0.6069], ["O", 0.7504, 0.5754, 0.4581], ["O", 0.9885, 0.4779, 0.1388], ["La", 0.6301, 0.0009, 0.6163], ["O", 0.9815, 0.4505, 0.8081], ["O", 0.4947, 0.1691, 0.2197], ["O", 0.7826, 0.2269, 0.0965], ["O", 0.1664, 0.6273, 0.0528], ["La", 0.8983, 0.3441, 0.9762], ["O", 0.7583, 0.0204, 0.7689], ["O", 0.7444, 0.4313, 0.6605], ["Al", 0.7813, 0.2852, 0.6741], ["O", 0.0527, 0.2179, 0.0303], ["O", 0.1239, 0.2638, 0.7164], ["La", 0.9014, 0.5518, 0.5945], ["O", 0.967, 0.9386, 0.678], ["O", 0.2439, 0.1767, 0.2222], ["O", 0.2614, 0.6802, 0.5574], ["La", 0.5557, 0.9886, 0.2978], ["O", 0.5033, 0.4242, 0.3028], ["O", 0.4271, 0.7091, 0.0733], ["La", 0.1027, 0.8121, 0.6318], ["O", 0.1314, 0.8025, 0.8424]]}, "structure_after_r2scan": {"lattice_angstrom": [[12.026, -0.141, 0.064], [-0.141, 11.785, -0.01], [0.064, -0.01, 11.617]], "sites_fractional": [["Al", 0.1102, 0.405, 0.7337], ["O", 0.5361, 0.4771, 0.012], ["O", 0.6856, 0.6262, 0.827], ["La", 0.6478, 0.4221, 0.8467], ["La", 0.8654, 0.8642, 0.1192], ["La", 0.6045, 0.3267, 0.1394], ["La", 0.0624, 0.6277, 0.874], ["La", 0.597, 0.6744, 0.6542], ["O", 0.9539, 0.6931, 0.034], ["O", 0.4383, 0.012, 0.4932], ["O", 0.9225, 0.8718, 0.3218], ["La", 0.6639, 0.6485, 0.0336], ["O", 0.9763, 0.466, 0.4057], ["La", 0.12, 0.3371, 0.1959], ["O", 0.3103, 0.8969, 0.9549], ["La", 0.7174, 0.0673, 0.9729], ["La", 0.3429, 0.0647, 0.0955], ["O", 0.4828, 0.1394, 0.7314], ["Al", 0.4909, 0.1479, 0.8827], ["La", 0.3644, 0.2676, 0.349], ["O", 0.3205, 0.6784, 0.3158], ["O", 0.2424, 0.9507, 0.7077], ["La", 0.9573, 0.1048, 0.7648], ["O", 0.7367, 0.8057, 0.6099], ["La", 0.3483, 0.5246, 0.6531], ["Al", 0.0317, 0.7898, 0.3621], ["O", 0.5471, 0.7933, 0.3926], ["O", 0.7323, 0.3456, 0.3152], ["La", 0.7547, 0.7982, 0.4094], ["Al", 0.203, 0.9301, 0.8565], ["Al", 0.5188, 0.2626, 0.6551], ["O", 0.7174, 0.8347, 0.9697], ["La", 0.059, 0.2912, 0.4957], ["O", 0.1514, 0.8664, 0.409], ["Al", 0.0473, 0.6223, 0.1232], ["La", 0.3566, 0.5333, 0.9765], ["O", 0.1316, 0.0547, 0.8995], ["La", 0.1117, 0.0435, 0.3032], ["O", 0.523, 0.0179, 0.948], ["O", 0.7162, 0.9898, 0.1758], ["La", 0.1992, 0.2618, 0.9102], ["O", 0.3689, 0.9249, 0.2472], ["O", 0.9193, 0.9956, 0.9514], ["O", 0.7559, 0.4665, 0.0647], ["O", 0.1494, 0.9698, 0.115], ["La", 0.1605, 0.5767, 0.4157], ["La", 0.3555, 0.8313, 0.459], ["O", 0.3589, 0.1776, 0.9291], ["O", 0.7022, 0.0009, 0.4278], ["O", 0.2027, 0.1542, 0.4627], ["O", 0.0733, 0.6951, 0.2519], ["O", 0.6554, 0.2319, 0.6097], ["La", 0.627, 0.4107, 0.4727], ["O", 0.8039, 0.2649, 0.8218], ["O", 0.4251, 0.6293, 0.7956], ["La", 0.8276, 0.8316, 0.7917], ["La", 0.4763, 0.8289, 0.8904], ["O", 0.4321, 0.2776, 0.5374], ["O", 0.9014, 0.2264, 0.6035], ["O", 0.0019, 0.2109, 0.3241], ["O", 0.2156, 0.3961, 0.3655], ["O", 0.507, 0.3948, 0.7214], ["O", 0.5223, 0.8469, 0.6985], ["O", 0.9556, 0.0437, 0.167], ["O", 0.9951, 0.7035, 0.478], ["O", 0.7372, 0.6897, 0.2188], ["La", 0.8362, 0.5099, 0.2706], ["O", 0.2285, 0.4594, 0.8105], ["La", 0.4976, 0.6211, 0.3026], ["Al", 0.0398, 0.0539, 0.0336], ["O", 0.9556, 0.6858, 0.7224], ["La", 0.8215, 0.1383, 0.2774], ["O", 0.1044, 0.4757, 0.6033], ["La", 0.2651, 0.788, 0.1458], ["O", 0.5918, 0.2407, 0.9382], ["O", 0.2539, 0.3818, 0.0577], ["O", 0.4939, 0.5648, 0.5117], ["La", 0.3081, 0.1071, 0.6143], ["O", 0.7435, 0.58, 0.45], ["O", 0.9962, 0.482, 0.1363], ["La", 0.628, 0.0014, 0.6174], ["O", 0.0029, 0.4305, 0.832], ["O", 0.489, 0.1653, 0.2173], ["O", 0.7771, 0.2207, 0.0998], ["O", 0.1779, 0.6275, 0.0502], ["La", 0.8922, 0.3473, 0.9892], ["O", 0.7547, 0.0175, 0.7711], ["O", 0.7566, 0.4276, 0.6502], ["Al", 0.7847, 0.2815, 0.6702], ["O", 0.0424, 0.2152, 0.0287], ["O", 0.1331, 0.2584, 0.7083], ["La", 0.901, 0.5525, 0.5822], ["O", 0.967, 0.9422, 0.6787], ["O", 0.2375, 0.1778, 0.2161], ["O", 0.2546, 0.6816, 0.5649], ["La", 0.5524, 0.9905, 0.3001], ["O", 0.506, 0.4199, 0.3003], ["O", 0.4471, 0.7023, 0.0701], ["La", 0.0976, 0.8145, 0.6323], ["O", 0.1264, 0.8036, 0.8372]]}, "run_times": ["r²SCAN and HSE06 on the channel's crystal in our DFT code (8 atoms): 8 s on 16 vCPUs (Intel Xeon).", "melt, quench and vibrations of the glass with PET-MAD, 6 runs (100 atoms): 1,351 to 2,062 s each on 4 vCPUs (AMD EPYC).", "r²SCAN relaxation of the glass in our DFT code, 6 runs (100 atoms): 191 to 629 s each on 16 vCPUs (AMD EPYC, Intel Xeon).", "levels of the glass in our DFT code, once with HSE06 and twice with dielectric-dependent PBE0, 6 runs (100 atoms): 270 to 634 s each on 16 vCPUs (AMD EPYC, Intel Xeon).", "melt and quench of the insulator on the channel with PET-MAD, 10 runs (270 atoms): 834 to 1,866 s each on 16 vCPUs (AMD EPYC, Intel Xeon).", "r²SCAN relaxation of the stack in our DFT code, 10 runs (366 atoms): 255 to 472 s each on 16 vCPUs (AMD EPYC, Intel Xeon)."]}